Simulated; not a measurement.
{"formula": "C11H10Br2O3", "space_group": "P2_1", "property": "effective masses", "method": {"name": "r²SCAN+rVV10 without spin–orbit coupling or phonons, as the bare bands' conductivity masses, averaged over each edge's carriers at 300 K", "program": "The DFT code and BoltzTraP2 26.3.1"}, "notes": ["A carrier's mass is the harmonic mean over directions.", "The distance to the next band is the least at one k-point, among the states within 0.1 eV of the edge.", "Values are capped at 50 mₑ. A heavier mass is only rough, and the interpolation's noise can make it far too light.", "Coordinates of k are in the reciprocal axes of the conventional cell.", "The remaining notes are on the crystal's structure and ground state.", "In a crystal of molecules, the gap in r²SCAN+rVV10 was typically 35 to 45% narrower than by G₀W₀ in our tests."], "caution": "Some of these results are doubtful; see the notes after them.", "structure": {"cell": {"a": 6.93, "b": 8.201, "c": 9.927, "beta": 109.63}, "sites": [["C", "2a", -0.0104, 0.0004, 0.1621], ["C", "2a", 0.0923, 0.5946, 0.3021], ["C", "2a", 0.0998, 0.864, 0.2619], ["C", "2a", 0.1338, 0.1036, 0.1094], ["C", "2a", 0.1949, 0.6085, 0.4643], ["C", "2a", 0.1926, 0.904, 0.4222], ["C", "2a", 0.231, 0.7791, 0.5162], ["C", "2a", 0.2562, 0.6221, 0.2348], ["C", "2a", 0.2656, 0.7814, 0.2145], ["C", "2a", 0.2647, 1, 0.0458], ["C", "2a", 0.3986, 0.8821, 0.1571], ["H", "2a", 0.0053, 0.4816, 0.2758], ["H", "2a", 0.0411, 0.188, 0.0285], ["H", "2a", 0.0974, 0.5753, 0.7878], ["H", "2a", 0.1219, 0.4399, 0.9297], ["H", "2a", 0.167, 0.9286, 0.9551], ["H", "2a", 0.234, 0.1775, 0.1965], ["H", "2a", 0.354, 0.528, 0.2173], ["H", "2a", 0.3643, 0.0765, 0.0076], ["H", "2a", 0.3501, 0.2646, 0.834], ["H", "2a", 0.5003, 0.9551, 0.2455], ["O", "2a", 0.0401, 0.2314, 0.7454], ["O", "2a", 0.2497, 0.4897, 0.5408], ["O", "2a", 0.4832, 0.2855, 0.9048], ["Br", "2a", 0.2494, 0.1214, 0.4793], ["Br", "2a", 0.3421, 0.8035, 0.7169]], "relaxed_in": "r²SCAN+rVV10", "starting_structure": "a measured one from the Crystallography Open Database"}, "values": {"electron_mass_mₑ": 3.8, "electron_masses_by_direction_mₑ": {"along b": 2.1, "along a": 3.1, "normal to the ab plane": "over 50"}, "electron_density_of_states_mass_mₑ": 5.0, "effective_density_of_conduction_states_at_300_K_per_cm3": 2.8e+20, "conduction_bottom_at": "Γ", "distance_to_the_next_conduction_band_eV": 0.43, "hole_mass_mₑ": 3.9, "hole_masses_by_direction_mₑ": {"along b": 2.3, "normal to the ab plane": 4.1, "along a": 12}, "hole_density_of_states_mass_mₑ": 4.2, "effective_density_of_valence_states_at_300_K_per_cm3": 2.2e+20, "valence_top_at": "zone-boundary point k = (0.5, 0, 0)", "distance_to_the_next_valence_band_eV": 0.02}, "ground_state": {"method": "r²SCAN+rVV10", "program": "dft", "energy_above_hull_meV_per_atom": 302, "magnetic_order": "none"}, "notes_on_the_results": {"notes": ["Electrons, whose edge lies at Γ: 2.11 mₑ along b, 3.12 along a and over 550 normal to the ab plane, with a harmonic mean of 3.77. Their density-of-states mass, with all bands and valleys, is 4.99 mₑ. At the edge's own wavevector, the next band lies 0.77 eV higher. Among the states within 0.1 eV of the edge, that vertical distance falls to about 0.43 eV.", "HSE06 puts the conduction bottom at zone-boundary point k = (0, 0, 0.5), so the electrons' masses may differ from these.", "The remaining notes are on the crystal's structure and ground state.", "Its volume ends 5% smaller than in the measured structure from which it began. The calculation leaves out thermal and zero-point expansion."], "on_the_method": {"known_error": "We have no test on crystals of molecules or on bands as narrow as its electrons' and holes', whose masses depend strongly on the functional, and whose real carriers often hop as small polarons."}}, "run_times": {"this_property": ["r²SCAN+rVV10 single point with band energies, 7 runs (52 atoms, 24 k-points): from 7 s (bands at 1 k-point) to 59 s (bands at 320 k-points) on 16 vCPUs, summing to 4.4 min.", "BoltzTraP2, band interpolation and Boltzmann transport (52 atoms, 6 bands, 737 irreducible k-points): 21 s on 4 vCPUs (AMD EPYC).", "Together these used 72 vCPU-minutes."]}}